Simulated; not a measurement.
{"formula": "Y3NiPt2Zn3", "space_group": "P-62m", "property": "electron–phonon coupling and superconductivity", "method": {"name": "Harmonic phonons and their coupling to the electrons by linear response in PBEsol, with spin–orbit coupling, and then the isotropic Eliashberg equations, with an assumed μ* of 0.13, the conventional value (arXiv:cond-mat/9604124), which we take at the phonons' root mean square energy", "program": "dft", "known_error": "In our tests on 11 heavy superconductors it gave 0.4 to 3.4 times the measured transition temperatures, and typically 0.8 times."}, "notes": ["The mesh of phonons stands for a supercell 11 Å wide. The electrons' smearing of 0.4 eV, with which the phonons were calculated, can hide a weak charge-density wave. For the sums over the Fermi surface, the phonons and their coupling were interpolated onto a much denser mesh.", "Spin fluctuations are left out, and if they are strong here they would lower the transition, or remove it.", "Our own script gets the gap at 0 K, which is Δ and not 2Δ, from the isotropic transition by Mitrović's fit, the coherence length from that gap, and the penetration depth from λ and the plasma energy, as means over directions for a crystal without defects.", "It's in PBEsol since we don't run r²SCAN's linear response with spin–orbit coupling."], "caution": "Some of these results are doubtful; see the notes after them.", "structure": {"cell": {"a": 7.157, "c": 3.826}, "sites": [["Y", "3f", 0.4032, 0, 0], ["Ni", "1a", 0, 0, 0], ["Pt", "2d", "1/3", "2/3", 0.5], ["Zn", "3g", 0.7684, 0, 0.5]], "relaxed_in": "r²SCAN", "starting_structure": "a guess, made by putting other elements into another crystal's structure, and relaxing or resizing it with learned potentials"}, "values": {"electron_phonon_coupling_lambda": 0.55, "lambda_by_the_element_that_moves": {"Y": 0.17, "Ni": 0.05, "Pt": 0.17, "Zn": 0.16}, "three_lowest_branches_share_of_lambda_percent": 21, "most_strongly_coupled_share_of_the_zone_that_gives_half_of_lambda_percent": 39, "superconducting_temperature_K": 1.5, "superconducting_temperature_at_other_mu_star_K": {"0.10": 2.3, "0.16": 0.86}, "superconducting_temperature_anisotropic_K": 1.6, "superconducting_temperature_by_mcmillans_formula_K": 1.7, "superconducting_temperature_by_allen_and_dynes_formula_K": 1.7, "superconducting_gap_meV": 0.23, "gap_spread_percent": 17, "london_penetration_depth_nm": 69, "coherence_length_nm": 200, "sommerfeld_coefficient_with_phonon_enhancement_mJ_per_K2_per_mol_of_formula_units": 26, "states_of_both_spins_at_fermi_level_per_eV_per_atom": 0.79, "plasma_energy_eV": 3.5, "root_mean_square_fermi_speed_1e6_m_per_s": 0.34, "coupling_weighted_logarithmic_mean_phonon_energy_meV": 12, "coupling_weighted_root_mean_square_phonon_energy_meV": 14, "lambda_times_mean_square_phonon_energy_meV2": 110, "phonon_energy_below_which_half_of_lambda_lies_meV": 13, "highest_phonon_energy_meV": 26}, "ground_state": {"method": "r²SCAN", "program": "dft", "energy_above_hull_meV_per_atom": 0, "magnetic_order": "none"}, "notes_on_the_results": {"notes": ["The values aren't for the structure given, but for the one to which it relaxes again in PBEsol without spin–orbit coupling, where its volume is 2.6% smaller.", "The density of states is averaged over much less than 0.1 eV, and a mean over that range differs from it.", "The anisotropic transition temperature is from equations that let the gap vary over the Fermi surface, and follow the density of states away from the Fermi level. At a quarter of that temperature, the middle 90% of the states at the Fermi level have gaps of 0.22 to 0.26 meV, a spread of 17% of their mean.", "With an eighth of the points on the mesh for the Fermi surface, λ comes out within 1%, and the transition within 0.1 K. The full mesh's density of states is within 3% of the converged one. The phonons' own mesh wasn't refined. At q = (0, 0, 0.5) and q = (0.5, 0, 0.5) in the reciprocal axes of the cell that is given, where a distortion would double the primitive cell, the phonons are merely interpolated, so an instability there could be missed."]}, "run_times": {"this_property": ["PBEsol single point, 2 runs (9 atoms): 12 s (96 k-points) and 22 s (637 k-points) on 4 vCPUs (Intel Xeon).", "PBEsol relaxation (9 atoms, 270 k-points, 5 steps): 27 s on 4 vCPUs (Intel Xeon).", "PBEsol+SOC DFPT electron–phonon coupling with its ground state, Boltzmann resistivity and Eliashberg equations (9 atoms, 324 k-points, 12-point q-mesh, 6,144-point fine k- and q-mesh): 47 min on 60 vCPUs (Intel Xeon).", "Together these used 47 vCPU-hours."]}}